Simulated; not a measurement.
{"formula": "FeAuO3", "space_group": "C2/m", "property": "band gap and magnetic moments under pressure", "method": {"name": "r²SCAN+U (U = 2.5 eV on Fe), from cells of slightly less and more volume with the shape and atoms relaxed, at 0 K", "program": "dft", "known_error": "In our tests of r²SCAN on nine mostly stiff crystals without moments, the gap's dE/d ln V was on average 1.0 eV from the measured one and its dE/dP 7 meV per GPa, though a soft crystal's error per GPa can be many times that, and those tests say nothing of a magnet's slopes."}, "notes": ["The slopes leave out spin–orbit coupling, which can change them.", "The remaining notes are on the crystal's structure and ground state.", "In our tests on oxides, the gap in r²SCAN with a U missed measured ones by 0.5 eV on average, and was about as often too wide as too narrow.", "r²SCAN+U can choose the wrong magnetic order, or give one to a crystal that really has none."], "caution": "Some of these results are doubtful; see the notes after them.", "values": {"gap_slope_with_pressure_meV_per_GPa": null, "gap_slope_with_log_volume_eV": null, "least_direct_gap_slope_with_log_volume_eV": -1.54, "log_moment_slope_with_log_volume": 0.04, "hydrostatic_bulk_modulus_GPa": 110}, "structure": {"cell": {"a": 10.151, "b": 8.371, "c": 3.003, "beta": 102.91}, "sites": [["Fe", "4i", 0.1778, 0, 0.7024], ["Au", "4g", 0, 0.3161, 0], ["O", "4i", 0.3704, 0, 0.8239], ["O", "8j", 0.1381, 0.1477, 0.1699]], "relaxed_in": "r²SCAN+U (U = 2.5 eV on Fe)", "starting_structure": "a calculated one from the Alexandria database"}, "ground_state": {"method": "r²SCAN+U", "program": "dft", "energy_above_hull_meV_per_atom": 118, "band_gap_eV": 0.82, "band_gap_with_spin_orbit_eV": 0.9, "magnetic_order": "antiferromagnetic"}, "notes_on_the_results": {"notes": ["With 2% less and more volume (steps of 0.02 in ln V), and the shape and atoms relaxed, in the same magnetic order, the pressure changes by +2.10 and −2.29 GPa, which is a bulk modulus of 110 GPa. Each 1% of volume changes a by 1.13%, b by 0.03% and c by 0.28%, and the angles too.", "The r²SCAN+U gap changes by +60 meV when squeezed and by −47 meV when stretched. Those make no single slope. The squeezed side alone gives a dE/d ln V of −3.02 eV and the stretched side −2.37, and neither counts as a result.", "The least direct gap changes by +34 meV when squeezed and by −28 meV when stretched, so its dE/d ln V is −1.54 eV and its dE/dP is 14.1 meV per GPa.", "The integral of the spin density's size, which is 0.91 μB per atom, changes by −0.09% when squeezed and by +0.09% when stretched, so d ln m/d ln V is 0.04.", "Its elastic constants give a hydrostatic bulk modulus of 102 GPa instead, so the modulus and any slopes are rough."]}, "run_times": {"this_property": ["r²SCAN+U relaxation in a fixed cell, 7 runs (20 atoms, 144 k-points, spin-polarised): from 26 s (2 steps) to 1.9 min (5 steps) on 16 vCPUs, summing to 5.9 min.", "r²SCAN+U single point with band energies, 3 runs (20 atoms, 144 k-points, bands at 45 k-points, spin-polarised): 24 to 51 s each on 16 vCPUs, summing to 1.7 min.", "Together these used 2.0 vCPU-hours."]}}